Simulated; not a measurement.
{"formula": "BiMnSe3", "space_group": "P2_1/m", "property": "phonon spectrum", "method": {"name": "harmonic phonons by finite displacements in r²SCAN+rVV10", "program": "The DFT code for the forces and phonopy 4.13 for the interpolation, with our own scripts for the force constants and sums", "known_error": "In our tests on crystals that r²SCAN makes magnetic metals, the highest optical frequency at Γ, without any longitudinal shift, was typically 4% from the measured one and at worst 19% (12 crystals), but it gave a stable ferromagnet (hcp Co) a large imaginary mode in two programs."}, "notes": ["The force constants are from frozen waves at 8 distinct wavevectors, on a superlattice that is at least 7 Å across. The softest waves were calculated again with more k-points.", "The electrons are smeared by 0.15 eV, which weakens any anomaly that comes from the Fermi surface.", "The sums over the modes are given whether or not the crystal survives to each temperature, and leave out anharmonicity, thermal expansion, the electrons' part and the spins' part.", "The k-points can move a metal's low modes far: in our tests a denser mesh raised one by half in one metal, and made a large imaginary one real in another.", "An instability that the Fermi surface causes between the calculated wavevectors could be missed, as could a weak one to a uniform strain.", "The Debye temperature is that of a Debye spectrum with the same mean frequency, and can lie far from the usual one, which rests on the sound waves.", "A negative frequency is an imaginary one.", "Wavevectors q are in the reciprocal axes of the conventional cell.", "The vibrations are calculated without spin–orbit coupling, which can shift them with such heavy atoms.", "The remaining notes are on the crystal's structure and ground state.", "Without a U, r²SCAN+rVV10 can turn an insulating sulfide or selenide with moments into a metal, as r²SCAN did GaV₄S₈ in our tests, though most such metals had no gap in HSE06 either.", "r²SCAN+rVV10 can give a metal moments that are too large, or that the real one lacks, and can choose the wrong order."], "caution": "Some of these results are doubtful; see the notes after them.", "values": {"has_imaginary_modes": null, "highest_frequency_cm-1": 248, "optical_frequencies_at_gamma_cm-1": [25, 37, 40, 52, 57, 59, 69, 82, 94, 101, 107, 110, 124, 127, 127, 134, 139, 147, 160, 169, 171, 180, 180, 190, 196, 242, 247], "frequencies_at_zone_boundary_cm-1": {"q = (1/2, 0, 0)": [7, 15, 27, 37, 42, 45, 53, 61, 72, 79, 82, 92, 94, 98, 110, 112, 127, 129, 132, 143, 150, 156, 169, 172, 172, 177, 189, 202, 237, 241], "q = (1/2, 0, 1/2)": [16, 19, 30, 31, 37, 45, 65, 68, 71, 72, 84, 94, 101, 101, 113, 118, 126, 129, 131, 139, 143, 150, 171, 172, 176, 177, 190, 202, 235, 241], "q = (0, 0, 1/2)": [19, 19, 21, 29, 45, 47, 48, 57, 59, 69, 86, 93, 99, 103, 107, 115, 124, 129, 138, 140, 149, 157, 170, 174, 179, 181, 187, 195, 242, 248], "q = (1/2, 1/2, 1/2)": [31, 31, 50, 50, 74, 74, 79, 79, 86, 86, 95, 95, 101, 101, 120, 120, 130, 130, 143, 143, 150, 150, 163, 163, 170, 170, 192, 192, 245, 245], "q = (1/2, 1/2, 0)": [32, 32, 52, 52, 61, 61, 75, 75, 85, 85, 88, 88, 107, 107, 123, 123, 131, 131, 147, 147, 149, 149, 162, 162, 170, 170, 191, 191, 244, 244], "q = (0, 1/2, 1/2)": [37, 37, 45, 45, 54, 54, 80, 80, 87, 87, 99, 99, 112, 112, 124, 124, 133, 133, 140, 140, 146, 146, 163, 163, 169, 169, 195, 195, 237, 237], "q = (0, 1/2, 0)": [38, 38, 51, 51, 61, 61, 79, 79, 86, 86, 97, 97, 112, 112, 121, 121, 133, 133, 137, 137, 145, 145, 164, 164, 168, 168, 197, 197, 236, 236]}, "dispersion_cm-1": {"(ζ, 0, 0)": {"ζ = 0": [0, 0, 0, 25, 37, 40, 52, 57, 59, 69, 82, 94, 101, 107, 110, 124, 127, 127, 134, 139, 147, 160, 169, 171, 180, 180, 190, 196, 242, 247], "ζ = 1/4*": [-8, 11, 22, 34, 38, 43, 56, 59, 65, 66, 86, 90, 100, 100, 109, 124, 127, 128, 136, 138, 149, 154, 169, 171, 176, 179, 189, 200, 240, 244], "ζ = 1/2": [7, 15, 27, 37, 42, 45, 53, 61, 72, 79, 82, 92, 94, 98, 110, 112, 127, 129, 132, 143, 150, 156, 169, 172, 172, 177, 189, 202, 237, 241]}, "(0, ζ, 0)": {"ζ = 0": [0, 0, 0, 25, 37, 40, 52, 57, 59, 69, 82, 94, 101, 107, 110, 124, 127, 127, 134, 139, 147, 160, 169, 171, 180, 180, 190, 196, 242, 247], "ζ = 1/4*": [12, 29, 34, 48, 57, 64, 65, 80, 81, 85, 93, 95, 110, 114, 117, 123, 130, 131, 134, 134, 137, 147, 163, 173, 175, 178, 185, 192, 239, 241], "ζ = 1/2": [38, 38, 51, 51, 61, 61, 79, 79, 86, 86, 97, 97, 112, 112, 121, 121, 133, 133, 137, 137, 145, 145, 164, 164, 168, 168, 197, 197, 236, 236]}, "(0, 0, ζ)": {"ζ = 0": [0, 0, 0, 25, 37, 40, 52, 57, 59, 69, 82, 94, 101, 107, 110, 124, 127, 127, 134, 139, 147, 160, 169, 171, 180, 180, 190, 196, 242, 247], "ζ = 1/4*": [11, 12, 25, 27, 35, 44, 50, 58, 63, 65, 85, 95, 99, 100, 110, 124, 125, 129, 132, 142, 146, 159, 171, 172, 179, 181, 189, 196, 242, 247], "ζ = 1/2": [19, 19, 21, 29, 45, 47, 48, 57, 59, 69, 86, 93, 99, 103, 107, 115, 124, 129, 138, 140, 149, 157, 170, 174, 179, 181, 187, 195, 242, 248]}}, "density_of_states": {"bin_width_cm-1": 20, "percent_of_modes": [2, 9, 7, 10, 12, 10, 14, 9, 13, 7, 0, 3, 4]}, "mean_frequency_cm-1": 119, "mean_frequency_by_element_cm-1": {"Bi": 71, "Mn": 167, "Se": 119}, "debye_temperature_of_the_mean_frequency_K": 228, "widest_gap_cm-1": 32, "branch_groups": [{"branches": 28, "range_cm-1": [0, 203], "kinetic_energy_percent": {"Se": 62, "Bi": 21, "Mn": 16}}, {"branches": 2, "range_cm-1": [235, 248], "kinetic_energy_percent": {"Mn": 73, "Se": 26}}], "zero_point_energy_meV_per_atom": 22.1, "vibrational_free_energy_meV_per_atom": {"50 K": 20, "100 K": 13, "200 K": -15, "298 K": -54, "600 K": -219, "1000 K": -498}, "vibrational_entropy_J_per_K_mol_atoms": {"50 K": 8.0, "100 K": 18.8, "200 K": 33.8, "298 K": 43.2, "600 K": 60.4, "1000 K": 73.1}, "isochoric_heat_capacity_J_per_K_mol_atoms": {"50 K": 11.5, "100 K": 19.2, "200 K": 23.2, "298 K": 24.1, "600 K": 24.7, "1000 K": 24.9}, "isochoric_specific_heat_at_298_K_J_per_g_K": 0.241, "mean_on_site_force_constant_N_per_m": {"Bi": 84, "Mn": 102, "Se": 76}, "rms_displacement_along_one_axis_at_298_K_Å": null, "rms_displacement_along_one_axis_at_0_K_Å": null, "rms_displacement_by_axis_at_298_K_Å": null}, "structure": {"cell": {"a": 6.379, "b": 3.922, "c": 10.142, "beta": 95.36}, "sites": [["Bi", "2e", 0.1635, 0.25, 0.1473], ["Mn", "2e", 0.2679, 0.25, 0.5122], ["Se", "2e", 0.553, 0.25, 0.356], ["Se", "2e", 0.7396, 0.25, 0.0385], ["Se", "2e", 0.9379, 0.25, 0.6337]], "relaxed_in": "r²SCAN+rVV10", "starting_structure": "a calculated one from the Alexandria database"}, "ground_state": {"method": "r²SCAN+rVV10", "program": "dft", "energy_above_hull_meV_per_atom": 62, "magnetic_order": "ferromagnetic"}, "notes_on_the_results": {"notes": ["No mode is imaginary at the wavevectors that were calculated. Between them the interpolation dips to 10i cm⁻¹ in a few modes, which is probably its own error. Calculated directly at q = (0, 1/6, 0), where it gave 10i, the lowest mode is 15 cm⁻¹. The interpolation dips at q = (1/3, 0, 0) too, where there is no direct result.", "The zone's boundary is listed only where a wave doubles the cell. The softest mode there has 51% of its kinetic energy on Se and 49% on Bi, and moves the atoms mostly along b. Se moves furthest.", "The displacements are unsettled and may be far off, and the sums at 50 to 200 K are less sure than the rest, since they rest on the longest waves, which the interpolation makes too soft.", "A mode at Γ or on the zone's boundary is too soft, beside the calculation's noise, to be sure of its frequency or that it's real.", "The forces are those of its calculated ferromagnetic order at 0 K.", "The dispersion's lines are in the reciprocal axes of the conventional cell, and run from Γ up to the wave that doubles the primitive cell. A point with * is interpolated, which is least sure for the lowest branches, and can make a real mode imaginary. On a superlattice under 10 Å across, a low mode with * can be off by half or more, as one was in our test of HfVGe. Here the interpolation may well make the lowest modes too soft."]}, "run_times": {"this_property": ["r²SCAN+rVV10 single point, 123 runs (spin-polarised): from 24 s (10 atoms, 252 k-points) to 11 min (60 atoms, 42 k-points) on 16 vCPUs (AMD EPYC), summing to 5.5 h.", "phonopy, phonon spectrum and thermal properties from given force constants (10 atoms): 2 s on 4 vCPUs (AMD EPYC).", "phonopy, phonon density of states from given force constants (10 atoms): 2 s on 4 vCPUs (AMD EPYC).", "phonopy, phonon dispersion from given force constants (10 atoms): 2 s on 4 vCPUs (AMD EPYC).", "Together these used 88 vCPU-hours."]}}